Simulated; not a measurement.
{"formula": "Tb2Fe17N3", "space_group": "R-3m", "property": "orbital make-up of the electronic states", "method": {"name": "r²SCAN, with Löwdin's projections of the states", "program": "our DFT code", "known_error": "In our tests on 61 crystals, our DFT code and VASP agreed within 0.05 eV on a centre and 1 point on a share nine times in ten, but another choice of orbitals often changes a share by 10 to 60% of itself, and typically moves a centre by 0.1 eV, or by 0.3 for an early metal's d and 0.7 for a metal's p."}, "notes": ["Our DFT code projects the states on free atoms' orbitals, made orthogonal by Löwdin's method, and our own script averages over energy, so counts and shares are approximate.", "A shell's centre is the mean energy of the middle 80% of its filled states, over all its element's atoms, and its marks are the means around their 10% and 90% points. Its count includes its share of the bonds, so a formally empty shell has one too.", "What a shell has below the lowest energy that is counted, as in the 2s bands of N, O and F, is left out, so its count can be short.", "Energies are from the Fermi level, and states are counted down to −12 eV. A shell may have gaps between its marks, so its centre is a mean and needn't be a level. Weight in a distant band can pull a mark far out, and the centre too.", "Densities of states are of both spins, and are converged to about 5%, except beside narrow peaks and in dips. Those at the Fermi level are averaged over about 0.1 eV, so beside a steep edge they take in its tail.", "The rest of the states lies in shells that aren't named, such as most elements' outer s, or in no orbital, as between the atoms. Most metals' empty p shells aren't projected on, so their neighbours' counts and shares take in part of that weight.", "The d shell of Tb is wide enough to take in part of the neighbours' states, so its weight in the filled states and at the Fermi level can be too high.", "The remaining notes are on the crystal's structure and ground state.", "Tb is calculated as trivalent, with its 4f electrons held in the core, so their moment and levels are left out. Its PAW file is pslibrary's, regenerated with an added f projector that was set by agreement with VASP.", "r²SCAN can give a metal moments that are too large, or that the real one lacks, and can choose the wrong order.", "r²SCAN puts the magnetic metals Cr, Fe and Co too low in energy beside many of their compounds, so this crystal's energy above the hull may be too high."], "structure": {"cell": {"a": 8.689, "c": 12.59}, "sites": [["Tb", "6c", 0, 0, 0.3409], ["Fe", "6c", 0, 0, 0.0959], ["Fe", "9d", 0.5, 0, 0.5], ["Fe", "18f", 0.2828, 0, 0], ["Fe", "18h", 0.1626, 0.8374, 0.18], ["N", "9e", 0.5, 0, 0]], "relaxed_in": "r²SCAN", "starting_structure": "a calculated one from the Materials Project"}, "values": {"filled_shells": {"Tb 5d": {"electrons_per_atom": 2.2, "centre_eV": -2.71, "lower_mark_eV": -6.4, "upper_mark_eV": -0.6}, "Fe 3d": {"electrons_per_atom": 6.7, "centre_eV": -2.69, "lower_mark_eV": -4.8, "upper_mark_eV": -0.9}, "N 2p": {"electrons_per_atom": 4.3, "centre_eV": -5.54, "lower_mark_eV": -7.1, "upper_mark_eV": -1.8}}, "states_at_the_fermi_level_per_eV_per_atom": 0.41, "mean_states_per_eV_per_atom_in_ranges_from_the_fermi_level": {"−1.5 to 0 eV": 0.97, "−0.3 to 0 eV": 0.39, "0 to 0.3 eV": 0.43, "0 to 1.5 eV": 0.63}, "shares_at_the_fermi_level_percent": {"Fe 3d": 63, "N 2p": 9, "Tb 5d": 7, "the rest": 21}, "states_at_the_fermi_level_per_eV_per_atom_of_its_element": {"Tb 5d": 0.32, "Fe 3d": 0.34, "N 2p": 0.26}}, "ground_state": {"method": "r²SCAN", "program": "our DFT code", "energy_above_hull_meV_per_atom": 111, "magnetic_order_without_4f_moments": "ferromagnetic"}, "notes_on_the_results": {"notes": ["Within 1.5 eV of the Fermi level the density of states, per eV and atom and averaged over about 0.1 eV, is highest (1.68) at −1.25 eV. Within 1.5 eV of the Fermi level it is lowest (0.35) at −0.15 eV."]}, "run_times": {"this_property": ["Our DFT code, r²SCAN single point with density of states (22 atoms, 6×6×6 k-mesh, 10×10×10 k-mesh for the density of states, spin-polarised): 95 s on 16 vCPUs (AMD EPYC)."]}}